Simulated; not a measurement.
{"formula": "LaFe4Si", "space_group": "Cmmm", "property": "altermagnetism and spin splitting", "method": {"name": "r²SCAN", "program": "dft", "known_error": "Its classing of a given order agreed with a second analysis for all 137 antiferromagnets in our tests, so it is as sure as the calculated order and structure."}, "notes": ["In the calculated order, spins are parallel out to 2.95 Å, and opposed in all of the Fe2–Fe2 pairs at 3.06 Å and in none of the Fe1–Fe1 pairs at 4.03 Å. An element's sites are numbered as they come in the structure. The real crystal's pattern can be another.", "The remaining notes are on the crystal's structure and ground state.", "r²SCAN puts the magnetic metals Cr, Fe and Co too low in energy beside many of their compounds, so one that has been made can seem unstable, most of all where that element is among its competing phases.", "r²SCAN can give a metal moments that are too large, or that the real one lacks, and can choose the wrong order."], "values": {"is_altermagnet": false, "largest_spin_moment_within_a_sphere_μB": 2.64, "best_other_order_less_best_altermagnet_meV_per_magnetic_atom": -234}, "structure": {"cell": {"a": 5.167, "b": 8.967, "c": 4.027}, "sites": [["La", "2a", 0, 0, 0], ["Fe", "4f", 0.25, 0.25, 0.5], ["Fe", "4i", 0, 0.3292, 0], ["Si", "2c", 0.5, 0, 0.5]], "relaxed_in": "r²SCAN", "starting_structure": "a guess, made by putting other elements into another crystal's structure, and relaxing or resizing it with learned potentials"}, "ground_state": {"method": "r²SCAN", "program": "dft", "energy_above_hull_meV_per_atom": 144, "magnetic_order": "antiferromagnetic"}, "notes_on_the_results": {"notes": ["It isn't an altermagnet, since a translation takes one spin's atoms to the other's, which makes the two spins' bands the same at every k-point. Of the orders that were searched, the best altermagnet lies 234 meV per Fe higher. That compares the best order of each sort on the structure and k-points of the search's rougher runs, and so leaves out what each gains by relaxing."]}}